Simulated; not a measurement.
{"formula": "Pt9Zn2Sn", "space_group": "P4/mmm", "property": "Bader charges", "method": {"name": "r²SCAN, with Bader's analysis of the density", "program": "our DFT code", "known_error": "In our tests on over 100 crystals, our DFT code's and VASP's mean charges of an element differed by 0.01 e in the median, and by about 0.3 e at most, in perchlorates, where our DFT code's match a calculation with all the electrons."}, "notes": ["Sites are numbered by element in the order of the structure's list, and are given only where an element's atoms differ by 0.05 e or more.", "A Bader charge is not an oxidation state: in a salt it's usually smaller, and in an alloy it also counts how the atoms share the space.", "Our own script averages the atoms' charges, and gives any maximum of the density on a bond between two like atoms of a non-metal or metalloid to those atoms.", "Electrons between the atoms, as in an electride, count as an atom's unless the density has a maximum there.", "The values leave out spin–orbit coupling."], "values": {"mean_charges_e": {"Pt": -0.32, "Zn": 0.81, "Sn": 1.24}, "charges_of_unlike_sites_e": {"Pt1": -0.48, "Pt2": -0.28, "Pt3": -0.24, "Pt4": -0.33}, "mean_basin_volumes_Å3": {"Pt": 16.7, "Zn": 9.8, "Sn": 13.3}}, "structure": {"cell": {"a": 3.936, "c": 11.837}, "sites": [["Pt", "1a", 0, 0, 0], ["Pt", "2e", 0, 0.5, 0.5], ["Pt", "2g", 0, 0, 0.3374], ["Pt", "4i", 0, 0.5, 0.1754], ["Zn", "2h", 0.5, 0.5, 0.3389], ["Sn", "1c", 0.5, 0.5, 0]], "relaxed_in": "r²SCAN", "starting_structure": "a calculated one from the Alexandria database"}, "ground_state": {"method": "r²SCAN", "program": "our DFT code", "energy_above_hull_meV_per_atom": 6, "magnetic_order": "none"}, "run_times": {"this_property": ["Our DFT code, r²SCAN single point with Bader charges (12 atoms, 486 k-points): 42 s on 4 vCPUs (AMD EPYC)."]}}